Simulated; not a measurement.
{"formula": "CsTbP4O12", "space_group": "P2_1", "property": "surface energy and band edges", "of": {"face": "(0 0 1)", "termination": "O (out of 3 O), with P at 1.31 Å, 2 O (out of 3 O) at 1.57 Å and CsO at 2.28 Å beneath it as cut"}, "method": {"name": "r²SCAN on a slab", "program": "our DFT code", "known_error": "In our r²SCAN tests on ten faces, ionisation energies were 0.8 eV too low on average and up to 1.7 (MgO and ZnO), and seven faces' affinities 0.4 eV off on average and up to 1.2; the surface energy is untested."}, "notes": ["The band edges are the crystal's own, and leave out the face's states in the gap.", "The cut isn't flat, but goes round some atoms.", "The cut breaks 9.4 Cs–O (3.19 to 3.37 Å) and 3.1 Tb–O (2.34 Å) bonds per nm², for the two new faces together.", "The band edges leave out the 4f levels of Tb, which may really lie in the gap and set the ionisation energy or the affinity.", "The slab is bare and stoichiometric. A learned potential (PET-OMat) chose its cut and starting positions, from which r²SCAN relaxed it, with its middle held. A reconstruction may have been missed.", "The remaining notes are on the crystal's structure and ground state.", "Tb is calculated as trivalent, with its 4f electrons held in the core, so their moment and levels are left out. Its PAW file is pslibrary's, regenerated with an added f projector that was set by agreement with VASP.", "Tb's filled 4f level can really lie above the anions' bands, and narrow the gap greatly.", "The gap in r²SCAN is usually too narrow, unless a real 4f level lies inside it."], "caution": "Some of these results are doubtful; see the notes after them.", "structure": {"cell": {"a": 7.035, "b": 9.087, "c": 8.718, "beta": 100.08}, "sites": [["Cs", "2a", 0.1712, -0.0048, 0.1777], ["Tb", "2a", 0.3006, 0.1597, 0.6971], ["P", "2a", 0.1423, 0.5268, 0.5396], ["P", "2a", 0.1876, 0.5861, 0.2232], ["P", "2a", 0.4177, 0.3875, 0.0667], ["P", "2a", 0.4429, 0.7689, 0.6225], ["O", "2a", 0.0176, 0.1344, 0.8186], ["O", "2a", 0.0461, 0.1041, 0.4966], ["O", "2a", 0.156, 0.3893, 0.6322], ["O", "2a", 0.2187, 0.4916, 0.381], ["O", "2a", 0.2188, 0.4625, 0.0987], ["O", "2a", 0.2931, 0.6393, 0.6346], ["O", "2a", 0.3465, 0.6959, 0.2364], ["O", "2a", 0.3473, 0.9143, 0.5919], ["O", "2a", 0.3691, 0.3142, 0.9143], ["O", "2a", 0.4173, 0.2158, 0.4742], ["O", "2a", 0.4205, 0.9955, 0.905], ["O", "2a", 0.4484, 0.2623, 0.1981]], "relaxed_in": "r²SCAN", "starting_structure": "a measured one from the Crystallography Open Database", "slab": {"atoms": 108, "thickness_A": 25.8, "surface_cell": {"a": 7.03, "b": 9.09, "gamma": 90.0}}}, "values": {"surface_energy_J_per_m2": 0.28, "ionisation_energy_eV": 8.45, "electron_affinity_eV": 2.34, "gap_at_face_eV": 5.72, "filled_surface_states_above_valence_top_eV": 0.39, "tensile_surface_stress_averaged_over_directions_N_per_m": 0.4, "outer_atoms_move_out_from_slab_middle_A": {"O": -0.02}}, "ground_state": {"method": "r²SCAN", "program": "our DFT code", "energy_above_hull_meV_per_atom": 0, "magnetic_order_without_4f_moments": "none"}, "notes_on_the_results": {"notes": ["The gap is wider than any in our tests, so the band edges may be off by more than in those.", "A calculation of the band edges in HSE06 failed.", "The surface stress isn't converged with thickness: a thinner slab gives 0.7 N/m."]}, "run_times": {"this_property": ["The learned potential PET-OMat, first guess at the structure, which DFT may not use (36 atoms): 14 s on 4 vCPUs (AMD EPYC).", "The learned potential PET-OMat, screening and relaxations of candidate slabs, 4 runs: from 2.9 min (at most 128 atoms, 1 face) to 13 min (at most 128 atoms, 13 faces) on 16 vCPUs, summing to 28 min.", "Our DFT code, r²SCAN relaxation in a fixed cell, 6 runs (cell with vacuum): from 42 s (72 atoms, 4 k-points, 7 steps) to 1.7 min (108 atoms, 4 k-points, 9 steps) on 16 vCPUs, summing to 7.0 min.", "Our DFT code, r²SCAN single point, 12 runs: from 10 s (36 atoms, 30 k-points) to 53 s (108 atoms, 9 k-points, cell with vacuum) on 16 vCPUs, summing to 5.4 min.", "Our DFT code, r²SCAN single point with band energies, 3 runs (108 atoms, cell with vacuum): from 94 s (9 k-points, bands at 14 k-points) to 2.5 min (6 k-points, bands at 12 k-points) on 16 vCPUs, summing to 6.5 min.", "Our DFT code, r²SCAN single point with band energies, 2 runs (36 atoms, bands at 1 k-point): 51 s (12 k-points) and 65 s (16 k-points) on 4 vCPUs (Intel Xeon).", "Our DFT code, HSE06 single point with band energies (36 atoms, 12 k-points, bands at 3 k-points): 4.0 min on 16 vCPUs (AMD EPYC).", "Our DFT code, HSE06 single point, unfinished (72 atoms, 4 k-points, cell with vacuum): 5.0 h on 16 vCPUs (AMD EPYC).", "Our DFT code, HSE06 single point, 2 runs (72 atoms, 4 k-points, cell with vacuum): 25 to 26 min each on 32 vCPUs (AMD EPYC).", "Together these used 121 vCPU-hours.", "These runs were for 3 cuts of its faces together."]}}